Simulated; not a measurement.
{"formula": "Y2Ni2Sn", "space_group": "P4/mbm", "property": "relaxed structure and formation energy", "method": {"name": "r²SCAN", "program": "dft", "known_error": "On alloys and other crystals with few anions or none in our tests, it missed measured formation enthalpies by 0.05 eV per atom and volumes by 1.5% on average. Its competing phases and elements may have used any of our builds. Put on one zero, their energies agreed within 0.13 meV per atom in nine of ten, but about one magnetic run in fifty ended in another state."}, "notes": ["A learned potential took the relaxation's first steps, and DFT finished it. No distortion of lower symmetry was looked for, except any that an order of spins or orbitals brings, so the crystal may be unstable against one.", "The values with spin–orbit coupling rest on a further run, with no atom moved. All the others leave it out.", "The hull is built from a list of measured and predicted phases of these elements, in the same method. Most of those were relaxed by a learned potential and then loosely by DFT, which in a few left the potential's cell as it was.", "In our tests the cohesive energies of 22 transition metals missed by 0.4 eV per atom on average, and a compound carries its elements' errors in proportion.", "The states at the Fermi level are averaged over about 0.1 eV.", "The formation energy is relative to hcp Y (ferromagnetic in r²SCAN, unlike the real metal; the moments lower that metal by about 40 meV per Y atom), ferromagnetic fcc Ni and grey Sn.", "r²SCAN puts grey tin, the reference for Sn, about 0.1 eV per atom too far below white tin, the metal (against the real difference in Mehl et al., arXiv:2010.07168). So a metal's formation energy can be about 0.1 eV too high for each Sn atom, as our fit to measured intermetallics also finds, with a wide scatter. That changes its energy above the hull only where elemental Sn is a competing phase."], "values": {"formation_energy_eV_per_atom": -0.568, "energy_above_hull_meV_per_atom": 37, "cohesive_energy_eV_per_atom": 4.73, "band_gap_eV": 0.0, "states_at_fermi_level_per_eV_per_atom": 0.52, "unenhanced_sommerfeld_coefficient_mJ_per_K2_per_mol_of_atoms": 1.23, "density_g_per_cm3": 6.95, "volume_Å3_per_atom": 19.77, "magnetic_order": "none", "formation_energy_with_spin_orbit_eV_per_atom": -0.568, "band_gap_with_spin_orbit_eV": 0.0, "states_at_fermi_level_with_spin_orbit_per_eV_per_atom": 0.53, "dimensions_of_bonding": 3, "is_polar": false, "nearest_neighbours_Å": {"Ni–Ni": 2.45, "Y–Ni": 2.82, "Ni–Sn": 2.93}, "neighbours": {"Y": "6 Ni (2 at 2.82 and 4 at 2.87 Å), 4 Sn at 3.27 Å and 3 Y (1 at 3.65 and 2 at 3.68 Å)", "Ni": "1 Ni at 2.45 Å, 6 Y (2 at 2.82 and 4 at 2.87 Å) and 2 Sn at 2.93 Å", "Sn": "4 Ni at 2.93 Å and 8 Y at 3.27 Å"}, "shortest_distances_of_other_pairs_Å": {"Sn–Sn": 3.68}, "lowest_mixture_of_other_formulas": [{"formula": "YNi3", "space_group": "R-3m", "share_of_atoms": 0.444, "formation_energy_eV_per_atom": -0.349, "structure_is_from": "the Materials Project"}, {"formula": "Y5Sn3", "space_group": "P6_3/mcm", "share_of_atoms": 0.356, "formation_energy_eV_per_atom": -0.866, "structure_is_from": "the Materials Project"}, {"formula": "YNiSn", "space_group": "Pnma", "share_of_atoms": 0.2, "formation_energy_eV_per_atom": -0.708, "structure_is_from": "the Materials Project"}], "energy_above_that_mixture_meV_per_atom": 37}, "structure": {"cell": {"a": 7.329, "c": 3.681}, "sites": [["Y", "4g", 0.1762, 0.6762, 0], ["Ni", "4h", 0.3818, 0.8818, 0.5], ["Sn", "2b", 0, 0, 0.5]], "relaxed_in": "r²SCAN", "before_relaxation": {"source": "a calculated one from the Open Quantum Materials Database", "space_group": "P4/mbm", "cell": {"a": 7.385, "c": 3.666}, "sites": [["Y", "4g", 0.1758, 0.6758, 0], ["Ni", "4h", 0.3804, 0.8804, 0.5], ["Sn", "2b", 0, 0, 0.5]]}}, "notes_on_the_results": {"notes": ["Another structure of this formula, one from the Materials Project in space group Immm, lies 18 meV per atom below the crystal. That structure has a formation energy of −0.585 eV per atom and 19.8 Å³ per atom, and is listed with 5 atoms in its primitive cell. On its own mesh of k-points, that structure's gap is zero in r²SCAN. The Materials Project or the COD lists a sample in that space group.", "The relaxed crystal is itself among the listed phases, one built by analogy with a form of Tb₂Ni₂Sn.", "No lower state came from starting with parallel or opposed spins."]}, "run_times": {"relaxation_and_ground_state": ["The learned potential PET-OMat, first guess at the structure, which DFT may not use (10 atoms): 12 s on 4 vCPUs (AMD EPYC).", "r²SCAN single point, 9 runs (10 atoms): from 9 s to 56 s (both of those: 160 k-points, spin-polarised, light settings) on 4 vCPUs, summing to 3.1 min.", "r²SCAN single point, 3 runs (20 atoms, 96 k-points, spin-polarised, light settings): 16 to 25 s each on 16 vCPUs (Intel Xeon), summing to 59 s.", "r²SCAN relaxation (10 atoms, 180 k-points, 6 steps): 28 s on 4 vCPUs (Intel Xeon).", "r²SCAN relaxation (10 atoms, 448 k-points, 5 steps): 22 s on 16 vCPUs (Intel Xeon).", "r²SCAN single point with band energies (10 atoms, 216 k-points, bands at 138 k-points): 11 s on 16 vCPUs (Intel Xeon).", "r²SCAN single point with density of states (10 atoms, 108 k-points, 864-point k-mesh for the density of states): 36 s on 4 vCPUs (Intel Xeon).", "r²SCAN+SOC single point with density of states (10 atoms, 108 k-points, 864-point k-mesh for the density of states): 37 s on 16 vCPUs (Intel Xeon).", "Together these used 52 vCPU-minutes."]}}